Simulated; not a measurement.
{"formula": "W3Se2S4", "space_group": "P-6m2", "property": "electric field gradients and quadrupole couplings", "method": {"name": "r²SCAN+rVV10", "program": "dft", "known_error": "In our tests on 74 crystals, 83 quadrupole couplings of various elements lay typically 10% from the measured ones, and within 25% four times in five, though small ones can be far off."}, "notes": ["The gradients are for atoms at rest. Vzz is the tensor's principal value of largest size. A coupling is the size of eQVzz/h, for the isotope's tabulated quadrupole moment Q (Stone, IAEA, INDC(NDS)-0833, 2021). A site's number counts its element's sites in the structure's order.", "Spin–orbit coupling is left out, which can move the gradients at and beside W. In our tests it moved some heavy elements' by next to nothing, and Bi's in Bi₂Se₃ by over half.", "We haven't compared a gradient at W1 and W2 with measurement, so the known error doesn't cover it.", "The remaining notes are on the crystal's structure and ground state.", "With spin–orbit coupling a gap in r²SCAN+rVV10 is usually too narrow, so it needn't be nearer the real one than the gap without."], "caution": "The crystal's structure or ground state is in some doubt; see the notes after the results.", "values": {"sites": {"W1": {"Vzz_1e21_V_per_m2": -14.0, "asymmetry": 0.0}, "W2": {"Vzz_1e21_V_per_m2": -18.4, "asymmetry": 0.0}, "Se": {"Vzz_1e21_V_per_m2": -6.95, "asymmetry": 0.0}, "S1": {"Vzz_1e21_V_per_m2": -5.03, "asymmetry": 0.0, "Vzz_axis": "along c", "isotope": "33S", "quadrupole_coupling_size_MHz": 8.44, "highest_NQR_line_MHz": 4.22}, "S2": {"Vzz_1e21_V_per_m2": -5.25, "asymmetry": 0.0, "Vzz_axis": "along c", "isotope": "33S", "quadrupole_coupling_size_MHz": 8.81, "highest_NQR_line_MHz": 4.4}}}, "structure": {"cell": {"a": 3.21, "c": 19.665}, "sites": [["W", "1a", 0, 0, 0], ["W", "2h", "1/3", "2/3", 0.3271], ["Se", "2h", "1/3", "2/3", 0.0864], ["S", "2g", 0, 0, 0.2483], ["S", "2g", 0, 0, 0.4058]], "relaxed_in": "r²SCAN+rVV10", "starting_structure": "a calculated one from the Alexandria database"}, "ground_state": {"method": "r²SCAN+rVV10", "program": "dft", "energy_above_hull_meV_per_atom": 20, "magnetic_order": "none"}, "notes_on_the_results": {"notes": ["By Löwdin's projections, S1's p orbital along the axis of Vzz holds 1.56 electrons, and the two across it 1.40 each on average; S2's p orbital along the axis of Vzz holds 1.56 electrons, and the two across it 1.40 each on average. These counts move charge from anions to cations, so they compare only between sites with like neighbours, and to about 0.03 electron. In our tests an imbalance of under 0.2 electron followed the gradient poorly.", "The remaining notes are on the crystal's structure and ground state.", "At its size, the gap in r²SCAN+rVV10 is typically 20 to 40% too narrow, by our tests, and can be under half the real one."]}, "run_times": {"this_property": ["r²SCAN+rVV10 single point with electric field gradients (9 atoms, 288 k-points): 19 s on 4 vCPUs (AMD EPYC).", "r²SCAN+rVV10 single point (9 atoms, 288 k-points): 24 s on 4 vCPUs (AMD EPYC).", "Together these used 2.9 vCPU-minutes."]}}